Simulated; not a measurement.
{"formula": "Cd2SiO4", "space_group": "Fddd", "property": "relaxed structure and formation energy", "method": {"name": "r²SCAN", "program": "dft", "known_error": "On oxides and halides in our tests, it missed measured formation enthalpies by 0.07 eV per atom and volumes by 1% on average. Its competing phases and elements may have used any of our builds. Put on one zero, their energies agreed within 0.13 meV per atom in nine of ten, but about one magnetic run in fifty ended in another state."}, "notes": ["A learned potential took the relaxation's first steps, and DFT finished it. No distortion of lower symmetry was looked for, except any that an order of spins or orbitals brings, so the crystal may be unstable against one.", "The hull is built from a list of measured and predicted phases of these elements, in the same method. Most of those were relaxed by a learned potential and then loosely by DFT, which in a few left the potential's cell as it was.", "The formation energy is relative to hcp Cd, diamond Si and O₂ molecules.", "The gap of an oxide of Zn, Cd, In or tetravalent Sn in r²SCAN is often half the real one."], "structure": {"origin_choice": 2, "cell": {"a": 6.013, "b": 9.815, "c": 11.871}, "sites": [["Cd", "16f", 0.125, 0.4407, 0.125], ["Si", "8a", 0.125, 0.125, 0.125], ["O", "32h", 0.0306, 0.2709, 0.4488]], "relaxed_in": "r²SCAN", "before_relaxation": {"source": "a calculated one from the Materials Project", "space_group": "Fddd", "origin_choice": 2, "cell": {"a": 6.018, "b": 9.836, "c": 11.923}, "sites": [["Cd", "16f", 0.125, 0.4408, 0.125], ["Si", "8a", 0.125, 0.125, 0.125], ["O", "32h", 0.0307, 0.2712, 0.4487]]}}, "values": {"formation_energy_eV_per_atom": -2.073, "energy_above_hull_meV_per_atom": 0, "cohesive_energy_eV_per_atom": 4.67, "band_gap_eV": 2.18, "gap_is_direct": false, "least_direct_gap_eV": 2.29, "density_g_per_cm3": 6.01, "volume_Å3_per_atom": 12.51, "magnetic_order": "none", "dimensions_of_bonding": 3, "is_polar": false, "nearest_neighbours_Å": {"Si–O": 1.64, "Cd–O": 2.2}, "neighbours": {"Cd": "6 O (2 at 2.20, 2 at 2.38 and 2 at 2.44 Å) [distorted CdO₆ trigonal prism]", "Si": "4 O at 1.64 Å [SiO₄ tetrahedron, angles 103 to 115°]", "O": "1 Si at 1.64 Å and 3 Cd (1 at 2.20, 1 at 2.38 and 1 at 2.44 Å)"}, "shortest_distances_of_other_pairs_Å": {"Cd–Si": 3.1, "Cd–Cd": 3.27}, "lowest_mixture_of_other_formulas": [{"formula": "Cd3SiO5", "space_group": "P4/nmm", "share_of_atoms": 0.643, "formation_energy_eV_per_atom": -1.891, "structure_is_from": "the Materials Project"}, {"formula": "CdSiO3", "space_group": "P2_1/c", "share_of_atoms": 0.357, "formation_energy_eV_per_atom": -2.365, "structure_is_from": "the Materials Project"}], "energy_above_that_mixture_meV_per_atom": -13}, "measured": ["The measured bulk modulus is 119.5 GPa, by diffraction, on a single crystal (quoted by Singh et al., Preprints.org, 2024)."], "notes_on_the_results": {"notes": ["Through its 6 O, Cd shares edges with 4 Cd and 1 Si, and corners with 4 Cd (Cd–O–Cd 126°) and 4 Si. Through its 4 O, Si shares edges with 2 Cd, and corners with 8 Cd.", "Another structure of this formula, one built by analogy with a form of Cd₂GeO₄, in space group Pnma, lies 3 meV per atom above the crystal, which counts as a tie, and its volume is about 4% larger.", "The relaxed crystal is itself among the listed phases, one from the Materials Project, and the Materials Project or the COD lists a sample in its space group.", "No moments survive from a start with parallel spins.", "The band gap is indirect, from a point near k = (0, 0, 0.67) to Γ. The least direct gap lies at Γ. Here k is in the reciprocal axes of the conventional cell."]}, "run_times": {"relaxation_and_ground_state": ["r²SCAN single point (14 atoms, 63 k-points, spin-polarised): 14 s on 4 vCPUs (Intel Xeon Platinum 8259CL).", "r²SCAN single point (14 atoms, 245 k-points): 3 s on one H100 GPU.", "r²SCAN relaxation (14 atoms, 63 k-points, 5 steps): 9 s on 4 vCPUs (AMD EPYC 9R45).", "r²SCAN single point with band energies, 2 runs (14 atoms, 63 k-points): 8 s (bands at 12 k-points) and 16 s (bands at 89 k-points) on 4 vCPUs (Intel Xeon).", "Together these used 3.1 vCPU-minutes and 3 s of an H100."]}}